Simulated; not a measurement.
{"material": "amorphous Ge₀.₈Si₀.₂O₂ on Si", "family": "amorphous insulators on silicon, germanium and other cubic channels", "design": {"channel": "Si", "host": "Ge", "guest": "Si", "share": 0.2, "nitrogen": 0}, "what": "one periodic stack of amorphous Ge₀.₈Si₀.₂O₂ and Si(001), with two interfaces", "formula": "Ge32O96Si96", "method": "A stack is periodic, with two abrupt interfaces on Si(001), and has no native oxide, interlayer, hydrogen or fixed charge. The insulator has just enough extra anions to take the electrons of the faces' cut bonds. The insulator was melted and quenched between the faces by the learned potential PET-MAD, with every mass set to 25 u, under restraints that keep the channel whole, its back bonds free of anions, the anions apart and the film unpolarised. Then r²SCAN relaxed it for up to about eight steps at one k-point, with the channel's inner planes held, and lined up the two sides by the potentials at their atoms. The insulator's edges are medians over 6 cells of the glass alone, which PET-MAD quenched and r²SCAN relaxed. They are from PBE0 with 1/ε∞ of exact exchange, in one snapshot of PET-MAD's zero-point and 300 K vibrations. The channel's edges are HSE06's at r²SCAN's lattice, with the valence edge raised as spin–orbit coupling raises r²SCAN's. The code is our DFT code, but for the channel's lattice and spin–orbit shift and the glass's ε∞, which are VASP's.", "check_against_measurements": {"summary": "This method failed its check, against internal photoemission from one group on 12 channels and photoemission from seven groups on silicon. Between channels, a change in the insulator's conduction edge over the channel's valence edge was 0.68 eV off (root mean square), where 0.5 was allowed and predicting no change gives 0.70. A change of insulator was 0.69 eV off for electrons, against 0.64, and 0.87 for holes, against 0.92. Without silica, both were about twice as far off as predicting no change. Against internal photoemission, the conduction edges of insulators other than silica lay 0.5 eV too low on silicon, on average, and 0.5 eV too high on germanium. Barriers for holes were 0.7 eV too high on average, and Al₂O₃'s and HfO₂'s on silicon 0.9 to 2.3 eV too high. Nine of the alloy channels weren't compared, SiGe among them. The channel's gap, which the barrier for electrons subtracts, is unchecked, as are the density, the permittivity and the bonds.", "properties": {}}, "caveats": ["The potential feels no long-range field, and it sets where the ions near the interface end up, and so the interface's dipole. Melting eight pairs again in r²SCAN moved their mean barriers by up to 0.7 eV, and the standard errors leave that out.", "A stack has a gap if r²SCAN gives it over 0.3 eV at its one k-point. The others are averaged in, and the mean is unsound if they are the majority.", "By our own rule, a cell is partly crystallised if its cations' strongest Bragg peak is over half a perfect crystal's. Glassy ones have 0.15 to 0.4 of it, and some lie between.", "The hybrid's gaps of these glasses can miss those of real films by about 2 eV either way. Silica's is 9.9 eV against a measured 8.9 (Afanas'ev and Stesmans, 2000)."], "this_stack": {"electron_barrier_ev": null, "hole_barrier_ev": null, "r2scan_gap_at_one_k_point_ev": 0.087}, "mean_of_all_stacks": {"electron_barrier_ev": null, "hole_barrier_ev": null, "percent_with_a_gap": 40.0}, "partly_crystallised": false, "strongest_bragg_peak_of_the_cations": 0.245, "mean_atom_of_the_channel_faces": {"bonds_to_insulator_anions": 2.188, "bonds_to_insulator_cations": 0.0, "bonds_along_the_face": 0.0, "share_with_under_four_bonds": 0.0}, "largest_force_left_ev_angstrom": 0.219, "quench_ps": 13.8, "structure_from_learned_potential": {"lattice_angstrom": [[10.88, 0.0, 0.0], [0.0, 10.88, 0.0], [0.0, 0.0, 33.039]], "sites_fractional": [["Si", 0.0237, 0.012, 0.4061], ["Si", 0.2251, 0.2173, 0.4098], ["Si", 0.9794, 0.4899, 0.4084], ["Si", 0.2892, 0.7671, 0.4332], ["Si", 0.4863, 0.9703, 0.4066], ["Si", 0.7826, 0.2713, 0.419], ["Si", 0.5207, 0.5137, 0.4102], ["Si", 0.7186, 0.7187, 0.4331], ["Si", 0.1252, 0.3737, 0.3707], ["Si", 0.3709, 0.1143, 0.368], ["Si", 0.1398, 0.8599, 0.3729], ["Si", 0.371, 0.6268, 0.3724], ["Si", 0.6361, 0.3709, 0.3715], ["Si", 0.8768, 0.1291, 0.3703], ["Si", 0.6378, 0.8638, 0.3707], ["Si", 0.8627, 0.6354, 0.3715], ["Si", 0.0002, 0.2515, 0.3286], ["Si", 0.2455, 0.9922, 0.3281], ["Si", 0.0004, 0.7499, 0.3311], ["Si", 0.2512, 0.5009, 0.3304], ["Si", 0.5012, 0.2493, 0.3309], ["Si", 0.7513, 0.0002, 0.3302], ["Si", 0.5004, 0.7482, 0.3304], ["Si", 0.7501, 0.5021, 0.3293], ["Si", 0.125, 0.125, 0.2881], ["Si", 0.375, 0.375, 0.2881], ["Si", 0.125, 0.625, 0.2881], ["Si", 0.375, 0.875, 0.2881], ["Si", 0.625, 0.125, 0.2881], ["Si", 0.875, 0.375, 0.2881], ["Si", 0.625, 0.625, 0.2881], ["Si", 0.875, 0.875, 0.2881], ["Si", 0.0, 0.0, 0.247], ["Si", 0.25, 0.25, 0.247], ["Si", 0.0, 0.5, 0.247], ["Si", 0.25, 0.75, 0.247], ["Si", 0.5, 0.0, 0.247], ["Si", 0.75, 0.25, 0.247], ["Si", 0.5, 0.5, 0.247], ["Si", 0.75, 0.75, 0.247], ["Si", 0.125, 0.375, 0.2058], ["Si", 0.375, 0.125, 0.2058], ["Si", 0.125, 0.875, 0.2058], ["Si", 0.375, 0.625, 0.2058], ["Si", 0.625, 0.375, 0.2058], ["Si", 0.875, 0.125, 0.2058], ["Si", 0.625, 0.875, 0.2058], ["Si", 0.875, 0.625, 0.2058], ["Si", 0.0, 0.25, 0.1646], ["Si", 0.25, 0.0, 0.1646], ["Si", 0.0, 0.75, 0.1646], ["Si", 0.25, 0.5, 0.1646], ["Si", 0.5, 0.25, 0.1646], ["Si", 0.75, 0.0, 0.1646], ["Si", 0.5, 0.75, 0.1646], ["Si", 0.75, 0.5, 0.1646], ["Si", 0.125, 0.125, 0.1235], ["Si", 0.375, 0.375, 0.1235], ["Si", 0.125, 0.625, 0.1235], ["Si", 0.375, 0.875, 0.1235], ["Si", 0.625, 0.125, 0.1235], ["Si", 0.875, 0.375, 0.1235], ["Si", 0.625, 0.625, 0.1235], ["Si", 0.875, 0.875, 0.1235], ["Si", 0.0008, 0.9974, 0.0817], ["Si", 0.2531, 0.246, 0.0808], ["Si", 0.0068, 0.4907, 0.083], ["Si", 0.2413, 0.7569, 0.0823], ["Si", 0.5033, 0.996, 0.0801], ["Si", 0.7441, 0.2571, 0.0839], ["Si", 0.4999, 0.5004, 0.0816], ["Si", 0.7559, 0.7474, 0.0829], ["Si", 0.1204, 0.3585, 0.0391], ["Si", 0.3768, 0.1224, 0.0383], ["Si", 0.1165, 0.875, 0.036], ["Si", 0.3626, 0.6226, 0.0449], ["Si", 0.625, 0.3783, 0.0389], ["Si", 0.8719, 0.1303, 0.0473], ["Si", 0.6465, 0.8754, 0.0386], ["Si", 0.8801, 0.6158, 0.0444], ["Si", 0.972, 0.2478, 0.9988], ["Si", 0.2714, 0.9764, 0.997], ["Si", 0.0096, 0.7157, 0.9987], ["Si", 0.223, 0.5146, 0.0051], ["Si", 0.5262, 0.2284, 0.9987], ["Si", 0.745, 0.0327, 0.0013], ["Si", 0.4498, 0.7423, 0.9946], ["Si", 0.784, 0.4748, 0.0009], ["O", 0.7534, 0.1746, 0.8231], ["O", 0.7625, 0.5412, 0.9572], ["O", 0.1311, 0.4257, 0.6739], ["O", 0.8772, 0.3618, 0.99], ["O", 0.8288, 0.954, 0.5152], ["O", 0.4864, 0.2238, 0.5031], ["O", 0.5191, 0.3678, 0.5966], ["Ge", 0.8897, 0.4903, 0.5645], ["O", 0.9942, 0.436, 0.5998], ["O", 0.1917, 0.7108, 0.7646], ["O", 0.9004, 0.2228, 0.8938], ["Ge", 0.0592, 0.4619, 0.7207], ["Ge", 0.9681, 0.9107, 0.4933], ["O", 0.1431, 0.8142, 0.6945], ["O", 0.2618, 0.2595, 0.8108], ["O", 0.3636, 0.2669, 0.6503], ["Ge", 0.1511, 0.7878, 0.6425], ["O", 0.3118, 0.6366, 0.4593], ["O", 0.7734, 0.011, 0.8886], ["Ge", 0.4953, 0.0014, 0.7875], ["O", 0.2162, 0.8443, 0.4694], ["Ge", 0.7635, 0.9668, 0.6292], ["Ge", 0.3987, 0.3365, 0.4795], ["O", 0.9514, 0.9382, 0.442], ["O", 0.9993, 0.1628, 0.9607], ["O", 0.4918, 0.1593, 0.7782], ["Ge", 0.1171, 0.5001, 0.627], ["O", 0.7871, 0.6027, 0.5781], ["Ge", 0.8981, 0.077, 0.9205], ["Si", 0.5713, 0.6093, 0.6487], ["O", 0.5803, 0.6855, 0.6068], ["O", 0.0899, 0.9197, 0.619], ["O", 0.2771, 0.8935, 0.5496], ["O", 0.0335, 0.5677, 0.4481], ["O", 0.4429, 0.5344, 0.6554], ["O", 0.5998, 0.7035, 0.6849], ["Ge", 0.7875, 0.2804, 0.8621], ["Si", 0.8494, 0.7979, 0.7809], ["Ge", 0.2859, 0.1694, 0.6833], ["Si", 0.0809, 0.7402, 0.7327], ["Ge", 0.3886, 0.4082, 0.627], ["O", 0.9371, 0.732, 0.9552], ["O", 0.5162, 0.6592, 0.7609], ["O", 0.3449, 0.5662, 0.8172], ["O", 0.8085, 0.6422, 0.4645], ["Ge", 0.0322, 0.0541, 0.6405], ["O", 0.9787, 0.8177, 0.7567], ["Ge", 0.202, 0.5759, 0.7932], ["Ge", 0.3127, 0.5887, 0.51], ["O", 0.743, 0.7908, 0.7463], ["Ge", 0.7455, 0.0166, 0.8375], ["O", 0.2497, 0.929, 0.8678], ["O", 0.3733, 0.0302, 0.6799], ["O", 0.987, 0.7524, 0.503], ["O", 0.4859, 0.4343, 0.4504], ["O", 0.5605, 0.9489, 0.7395], ["Ge", 0.7678, 0.3641, 0.7312], ["Si", 0.2338, 0.9443, 0.5055], ["Ge", 0.6674, 0.3795, 0.6154], ["O", 0.6813, 0.5039, 0.6477], ["O", 0.6095, 0.5379, 0.8288], ["O", 0.6312, 0.125, 0.9896], ["O", 0.7854, 0.3527, 0.5733], ["O", 0.9956, 0.5197, 0.9103], ["O", 0.5243, 0.0643, 0.4427], ["Si", 0.4857, 0.0798, 0.4895], ["O", 0.1703, 0.1658, 0.8855], ["Ge", 0.6541, 0.6647, 0.7336], ["O", 0.7837, 0.8182, 0.6126], ["O", 0.6722, 0.7896, 0.541], ["O", 0.353, 0.936, 0.7919], ["Si", 0.692, 0.8977, 0.5072], ["O", 0.2569, 0.462, 0.6031], ["Ge", 0.202, 0.9431, 0.8151], ["O", 0.7322, 0.5266, 0.7374], ["O", 0.2375, 0.6396, 0.9035], ["Si", 0.944, 0.6237, 0.483], ["Ge", 0.5143, 0.3312, 0.9066], ["Ge", 0.488, 0.5388, 0.7944], ["O", 0.0938, 0.5809, 0.8325], ["O", 0.2799, 0.274, 0.4515], ["O", 0.2399, 0.0156, 0.9513], ["O", 0.1711, 0.455, 0.7593], ["O", 0.3787, 0.8724, 0.9942], ["O", 0.122, 0.6179, 0.9907], ["Ge", 0.2698, 0.2672, 0.8636], ["Si", 0.7049, 0.7267, 0.5829], ["O", 0.8335, 0.4201, 0.8387], ["O", 0.6678, 0.3158, 0.896], ["O", 0.9441, 0.5125, 0.517], ["O", 0.6827, 0.8371, 0.4623], ["O", 0.7619, 0.0702, 0.5878], ["O", 0.9348, 0.3676, 0.7291], ["Ge", 0.838, 0.2061, 0.6003], ["O", 0.3414, 0.0402, 0.4945], ["O", 0.8401, 0.9179, 0.8094], ["O", 0.4704, 0.4845, 0.9008], ["O", 0.0698, 0.6539, 0.6298], ["O", 0.0927, 0.9947, 0.5126], ["O", 0.2839, 0.2306, 0.7312], ["O", 0.1226, 0.1143, 0.4239], ["O", 0.4477, 0.6819, 0.9502], ["O", 0.7436, 0.2597, 0.6411], ["O", 0.8851, 0.0155, 0.6608], ["Ge", 0.2997, 0.7458, 0.567], ["O", 0.4808, 0.2829, 0.9558], ["O", 0.1924, 0.6429, 0.543], ["O", 0.4257, 0.2416, 0.8739], ["O", 0.135, 0.1243, 0.6735], ["O", 0.4088, 0.8557, 0.4267], ["O", 0.2963, 0.7596, 0.6204], ["O", 0.9937, 0.1759, 0.606], ["O", 0.22, 0.4059, 0.8832], ["Ge", 0.5199, 0.987, 0.692], ["O", 0.3297, 0.4307, 0.5159], ["Ge", 0.3609, 0.5663, 0.9277], ["Ge", 0.7664, 0.5672, 0.8383], ["Ge", 0.1297, 0.5377, 0.8821], ["O", 0.842, 0.6666, 0.8049], ["O", 0.7823, 0.6492, 0.8839], ["O", 0.8231, 0.9981, 0.962], ["Ge", 0.3749, 0.2677, 0.7735], ["O", 0.0148, 0.6159, 0.7166], ["O", 0.5908, 0.772, 0.0068], ["O", 0.5825, 0.9967, 0.5152], ["O", 0.4632, 0.401, 0.7676], ["O", 0.5962, 0.9619, 0.8255], ["O", 0.0164, 0.974, 0.906], ["O", 0.6168, 0.9803, 0.6518], ["O", 0.2984, 0.4696, 0.9652], ["Ge", 0.8718, 0.6132, 0.9258], ["O", 0.4218, 0.6728, 0.5406], ["Ge", 0.1698, 0.0153, 0.9038], ["O", 0.6028, 0.6277, 0.4277], ["O", 0.7375, 0.2107, 0.4585], ["O", 0.8855, 0.3829, 0.4243]]}, "structure_after_r2scan": {"lattice_angstrom": [[10.88, 0.0, 0.0], [0.0, 10.88, 0.0], [0.0, 0.0, 33.039]], "sites_fractional": [["Si", 0.0181, 0.0184, 0.4074], ["Si", 0.2207, 0.2221, 0.4102], ["Si", 0.9736, 0.4868, 0.4126], ["Si", 0.2632, 0.7953, 0.4354], ["Si", 0.4738, 0.982, 0.4094], ["Si", 0.7756, 0.2703, 0.4182], ["Si", 0.5166, 0.5223, 0.4116], ["Si", 0.6822, 0.7544, 0.4354], ["Si", 0.1209, 0.3777, 0.3723], ["Si", 0.3681, 0.1227, 0.3684], ["Si", 0.1368, 0.8615, 0.375], ["Si", 0.3788, 0.6196, 0.3678], ["Si", 0.6301, 0.376, 0.3724], ["Si", 0.8748, 0.1328, 0.3699], ["Si", 0.6338, 0.8722, 0.375], ["Si", 0.882, 0.6135, 0.3648], ["Si", 0.0002, 0.2531, 0.3289], ["Si", 0.2467, 0.9933, 0.3293], ["Si", 0.0039, 0.7522, 0.3307], ["Si", 0.2473, 0.4985, 0.3299], ["Si", 0.5006, 0.252, 0.3308], ["Si", 0.7516, 0.0004, 0.3312], ["Si", 0.5042, 0.753, 0.3309], ["Si", 0.7451, 0.4974, 0.3283], ["Si", 0.125, 0.125, 0.2881], ["Si", 0.375, 0.375, 0.2881], ["Si", 0.125, 0.625, 0.2881], ["Si", 0.375, 0.875, 0.2881], ["Si", 0.625, 0.125, 0.2881], ["Si", 0.875, 0.375, 0.2881], ["Si", 0.625, 0.625, 0.2881], ["Si", 0.875, 0.875, 0.2881], ["Si", 0.0, 0.0, 0.247], ["Si", 0.25, 0.25, 0.247], ["Si", 0.0, 0.5, 0.247], ["Si", 0.25, 0.75, 0.247], ["Si", 0.5, 0.0, 0.247], ["Si", 0.75, 0.25, 0.247], ["Si", 0.5, 0.5, 0.247], ["Si", 0.75, 0.75, 0.247], ["Si", 0.125, 0.375, 0.2058], ["Si", 0.375, 0.125, 0.2058], ["Si", 0.125, 0.875, 0.2058], ["Si", 0.375, 0.625, 0.2058], ["Si", 0.625, 0.375, 0.2058], ["Si", 0.875, 0.125, 0.2058], ["Si", 0.625, 0.875, 0.2058], ["Si", 0.875, 0.625, 0.2058], ["Si", 0.0, 0.25, 0.1646], ["Si", 0.25, 0.0, 0.1646], ["Si", 0.0, 0.75, 0.1646], ["Si", 0.25, 0.5, 0.1646], ["Si", 0.5, 0.25, 0.1646], ["Si", 0.75, 0.0, 0.1646], ["Si", 0.5, 0.75, 0.1646], ["Si", 0.75, 0.5, 0.1646], ["Si", 0.125, 0.125, 0.1235], ["Si", 0.375, 0.375, 0.1235], ["Si", 0.125, 0.625, 0.1235], ["Si", 0.375, 0.875, 0.1235], ["Si", 0.625, 0.125, 0.1235], ["Si", 0.875, 0.375, 0.1235], ["Si", 0.625, 0.625, 0.1235], ["Si", 0.875, 0.875, 0.1235], ["Si", 0.9986, 0.0006, 0.0819], ["Si", 0.2519, 0.2475, 0.081], ["Si", 0.0052, 0.4926, 0.0832], ["Si", 0.2395, 0.7599, 0.0819], ["Si", 0.5026, 0.9961, 0.0805], ["Si", 0.7428, 0.2595, 0.0846], ["Si", 0.4968, 0.5046, 0.0815], ["Si", 0.7522, 0.7498, 0.0825], ["Si", 0.1209, 0.363, 0.0391], ["Si", 0.3775, 0.124, 0.0393], ["Si", 0.1148, 0.8816, 0.0355], ["Si", 0.3628, 0.6303, 0.0438], ["Si", 0.6242, 0.3824, 0.0402], ["Si", 0.8706, 0.1347, 0.0478], ["Si", 0.6417, 0.8781, 0.0382], ["Si", 0.8786, 0.6193, 0.045], ["Si", 0.9707, 0.2546, 0.9999], ["Si", 0.2682, 0.987, 0.9968], ["Si", 0.008, 0.7207, 0.9998], ["Si", 0.2205, 0.5212, 0.0054], ["Si", 0.5265, 0.2323, 0.0009], ["Si", 0.7415, 0.0371, 0.0026], ["Si", 0.4427, 0.7505, 0.9912], ["Si", 0.7821, 0.4785, 0.0021], ["O", 0.7542, 0.1808, 0.8248], ["O", 0.7548, 0.5473, 0.9592], ["O", 0.1009, 0.4456, 0.6678], ["O", 0.876, 0.3679, 0.9903], ["O", 0.806, 0.9735, 0.5137], ["O", 0.4724, 0.2435, 0.505], ["O", 0.5005, 0.385, 0.6007], ["Ge", 0.8669, 0.5132, 0.5645], ["O", 0.003, 0.4666, 0.5861], ["O", 0.181, 0.6988, 0.7627], ["O", 0.8894, 0.2331, 0.8979], ["Ge", 0.039, 0.472, 0.7165], ["Ge", 0.9474, 0.9273, 0.4953], ["O", 0.1305, 0.8223, 0.6967], ["O", 0.2604, 0.3213, 0.8148], ["O", 0.3324, 0.2992, 0.6571], ["Ge", 0.1385, 0.8108, 0.6444], ["O", 0.2858, 0.6593, 0.4567], ["O", 0.7711, 0.0186, 0.8908], ["Ge", 0.4864, 0.0112, 0.7918], ["O", 0.2022, 0.8735, 0.4722], ["Ge", 0.745, 0.9903, 0.6396], ["Ge", 0.383, 0.3522, 0.4806], ["O", 0.9415, 0.9509, 0.4433], ["O", 0.9974, 0.17, 0.9617], ["O", 0.4632, 0.1676, 0.8039], ["Ge", 0.1045, 0.5278, 0.6227], ["O", 0.7865, 0.6319, 0.5854], ["Ge", 0.895, 0.0833, 0.9226], ["Si", 0.5666, 0.6228, 0.6536], ["O", 0.5712, 0.7002, 0.6117], ["O", 0.0834, 0.9489, 0.6243], ["O", 0.2521, 0.9078, 0.5529], ["O", 0.0148, 0.572, 0.4519], ["O", 0.4359, 0.5541, 0.6612], ["O", 0.6174, 0.7099, 0.6885], ["Ge", 0.7775, 0.2859, 0.8648], ["Si", 0.8472, 0.8072, 0.786], ["Ge", 0.2826, 0.1762, 0.6883], ["Si", 0.0694, 0.7433, 0.7338], ["Ge", 0.3735, 0.4312, 0.6329], ["O", 0.9304, 0.741, 0.9575], ["O", 0.5094, 0.6633, 0.7608], ["O", 0.3346, 0.573, 0.8151], ["O", 0.8126, 0.6948, 0.4496], ["Ge", 0.0233, 0.0798, 0.649], ["O", 0.9733, 0.822, 0.7599], ["Ge", 0.1915, 0.5622, 0.791], ["Ge", 0.2923, 0.6121, 0.5084], ["O", 0.7325, 0.8055, 0.7542], ["Ge", 0.7428, 0.0232, 0.8396], ["O", 0.2644, 0.9186, 0.8831], ["O", 0.3552, 0.0438, 0.6744], ["O", 0.9665, 0.7678, 0.5039], ["O", 0.4739, 0.4418, 0.4499], ["O", 0.5269, 0.0113, 0.7411], ["Ge", 0.7564, 0.374, 0.736], ["Si", 0.2118, 0.9675, 0.5105], ["Ge", 0.6492, 0.3886, 0.6193], ["O", 0.6713, 0.5132, 0.6502], ["O", 0.5991, 0.5592, 0.8317], ["O", 0.6302, 0.1303, 0.9891], ["O", 0.7746, 0.3732, 0.5787], ["O", 0.9811, 0.5327, 0.9102], ["O", 0.4979, 0.068, 0.4483], ["Si", 0.4651, 0.097, 0.495], ["O", 0.1589, 0.1439, 0.8711], ["Ge", 0.6545, 0.6755, 0.7385], ["O", 0.773, 0.8423, 0.6208], ["O", 0.6623, 0.8137, 0.5492], ["O", 0.3536, 0.9274, 0.8017], ["Si", 0.668, 0.9162, 0.5142], ["O", 0.2543, 0.4974, 0.6045], ["Ge", 0.2217, 0.8836, 0.8305], ["O", 0.7343, 0.538, 0.7428], ["O", 0.2295, 0.6335, 0.9003], ["Si", 0.9169, 0.6461, 0.4809], ["Ge", 0.4965, 0.3268, 0.9086], ["Ge", 0.4821, 0.5469, 0.7958], ["O", 0.086, 0.5597, 0.831], ["O", 0.2699, 0.2821, 0.4519], ["O", 0.2317, 0.0558, 0.955], ["O", 0.1538, 0.4524, 0.7535], ["O", 0.3632, 0.8753, 0.9865], ["O", 0.1199, 0.6238, 0.99], ["Ge", 0.2508, 0.2712, 0.865], ["Si", 0.6981, 0.7509, 0.5915], ["O", 0.8179, 0.4283, 0.842], ["O", 0.6474, 0.3117, 0.895], ["O", 0.8692, 0.5419, 0.5129], ["O", 0.6389, 0.8453, 0.4717], ["O", 0.7605, 0.0822, 0.5932], ["O", 0.917, 0.3726, 0.7222], ["Ge", 0.8281, 0.22, 0.607], ["O", 0.3193, 0.0657, 0.5015], ["O", 0.8466, 0.9269, 0.8143], ["O", 0.4496, 0.477, 0.8975], ["O", 0.0558, 0.681, 0.6267], ["O", 0.0689, 0.0137, 0.5152], ["O", 0.2953, 0.2249, 0.738], ["O", 0.1199, 0.1178, 0.4244], ["O", 0.4442, 0.6804, 0.9481], ["O", 0.7253, 0.2712, 0.6451], ["O", 0.8769, 0.0387, 0.6676], ["Ge", 0.2812, 0.7594, 0.5688], ["O", 0.4788, 0.2976, 0.9601], ["O", 0.1737, 0.6617, 0.5418], ["O", 0.3943, 0.2291, 0.8843], ["O", 0.1211, 0.1529, 0.6822], ["O", 0.3921, 0.8625, 0.424], ["O", 0.2824, 0.7743, 0.6215], ["O", 0.9844, 0.2018, 0.6132], ["O", 0.1806, 0.3881, 0.8923], ["Ge", 0.4797, 0.9396, 0.6933], ["O", 0.3088, 0.4538, 0.5129], ["Ge", 0.3523, 0.5669, 0.9265], ["Ge", 0.7567, 0.578, 0.8416], ["Ge", 0.1162, 0.5311, 0.8822], ["O", 0.8407, 0.6742, 0.8091], ["O", 0.7687, 0.6622, 0.887], ["O", 0.8215, 0.0017, 0.964], ["Ge", 0.3753, 0.2773, 0.7799], ["O", 0.9948, 0.6264, 0.7155], ["O", 0.5825, 0.7873, 0.0032], ["O", 0.5609, 0.0177, 0.5219], ["O", 0.4719, 0.4042, 0.7704], ["O", 0.5996, 0.9634, 0.8259], ["O", 0.0153, 0.9801, 0.9095], ["O", 0.6081, 0.0145, 0.6622], ["O", 0.2928, 0.4738, 0.9654], ["Ge", 0.8611, 0.6249, 0.9279], ["O", 0.4018, 0.6964, 0.5383], ["Ge", 0.1685, 0.0235, 0.9068], ["O", 0.5933, 0.6359, 0.4311], ["O", 0.7215, 0.2019, 0.4549], ["O", 0.8778, 0.381, 0.4272]]}, "definitions": "The barrier for holes is the channel's valence edge less the insulator's, and that for electrons is the insulator's conduction edge less the channel's. By our own rule, the glass's valence edge passes over one filled level for every 20 anions, which in oxides usually puts it 0.2 to 0.7 eV under the highest, and with nitrogen can put it further. Its conduction edge passes over up to as many empty levels that are spread over fewer than ten atoms.", "notes_on_the_results": {"why_null": "Most of this design's stacks have no gap, so charge can cross their interfaces and pin the line-up. The mean barriers are left null, as are those of each stack with no gap."}, "run_times": ["r²SCAN and HSE06 on the channel's crystal in our DFT code (8 atoms): 26 s on 16 vCPUs (Intel Xeon).", "melt, quench and vibrations of the glass with PET-MAD, 6 runs (120 atoms): 2,340 to 3,196 s each on 4 vCPUs (AMD EPYC).", "r²SCAN relaxation of the glass in our DFT code, 6 runs (120 atoms): 107 to 389 s each on 16 vCPUs (AMD EPYC, Intel Xeon).", "levels of the glass in our DFT code, once with HSE06 and twice with dielectric-dependent PBE0, 6 runs (120 atoms): 426 to 855 s each on 16 vCPUs (AMD EPYC, Intel Xeon).", "melt and quench of the insulator on the channel with PET-MAD, 10 runs (224 atoms): 963 to 1,662 s each on 16 vCPUs (AMD EPYC, Intel Xeon).", "r²SCAN relaxation of the stack in our DFT code, 10 runs (224 atoms): 125 to 294 s each on 16 vCPUs (AMD EPYC, Intel Xeon)."]}